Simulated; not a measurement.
{"material": "amorphous Nd₀.₉In₀.₁O₁.₅ on Ge", "family": "amorphous insulators on silicon, germanium and other cubic channels", "design": {"channel": "Ge", "host": "Nd", "guest": "In", "share": 0.1, "nitrogen": 0}, "what": "one cell of amorphous Nd₀.₉In₀.₁O₁.₅", "formula": "In4Nd34O57", "method": "Quenched from the melt with the learned potential PET-MAD, which also gave the vibrations, and relaxed with its cell in r²SCAN (our DFT code). The gap with vibrations is from one snapshot, so its difference from the gap at rest is noisy. A gap is at Γ. It passes over one filled level for every 20 anions, and up to as many empty ones that are spread over fewer than ten atoms. The optical permittivity is from r²SCAN in VASP.", "check_against_measurements": {"summary": "This method failed its check, against internal photoemission from one group on 12 channels and photoemission from seven groups on silicon. Between channels, a change in the insulator's conduction edge over the channel's valence edge was 0.68 eV off (root mean square), where 0.5 was allowed and predicting no change gives 0.70. A change of insulator was 0.69 eV off for electrons, against 0.64, and 0.87 for holes, against 0.92. Without silica, both were about twice as far off as predicting no change. Against internal photoemission, the conduction edges of insulators other than silica lay 0.5 eV too low on silicon, on average, and 0.5 eV too high on germanium. Barriers for holes were 0.7 eV too high on average, and Al₂O₃'s and HfO₂'s on silicon 0.9 to 2.3 eV too high. Nine of the alloy channels weren't compared, SiGe among them. The channel's gap, which the barrier for electrons subtracts, is unchecked, as are the density, the permittivity and the bonds.", "properties": {}}, "known_limit": "Where our DFT code holds a lanthanide's 4f shell in the core, it uses pslibrary's PAW files with an added f projector. That projector was set by agreement with VASP, so a repeat in VASP isn't wholly independent.", "caveats": ["The learned potential treated Nd as La. DFT has Nd with its 4f shell in the core, so the edges leave out any 4f levels.", "By our own rule, a cell is partly crystallised if its cations' strongest Bragg peak is over half a perfect crystal's. Glassy ones have 0.15 to 0.4 of it, and some lie between.", "The hybrid's gaps of these glasses can miss those of real films by about 2 eV either way. Silica's is 9.9 eV against a measured 8.9 (Afanas'ev and Stesmans, 2000)."], "quench_ps": 13.8, "partly_crystallised": false, "density_g_cm3": 6.66, "optical_permittivity_zz": 4.19, "gap_ev": {"r2scan": 3.274, "hse06": 4.254, "dielectric_dependent_pbe0": 4.889, "dielectric_dependent_pbe0_with_vibrations": 4.647}, "cations": {"In": {"anions_around": 4.75, "median_bond_angstrom": 2.131}, "Nd": {"anions_around": 6.471, "median_bond_angstrom": 2.412}}, "largest_force_left_ev_angstrom": 0.037, "structure_from_learned_potential": {"lattice_angstrom": [[11.837, 0.0, 0.0], [0.0, 11.837, 0.0], [0.0, 0.0, 11.837]], "sites_fractional": [["O", 0.3873, 0.1989, 0.6306], ["O", 0.6473, 0.6844, 0.5787], ["Nd", 0.0902, 0.6758, 0.1918], ["Nd", 0.148, 0.5011, 0.4615], ["Nd", 0.3397, 0.0956, 0.9236], ["O", 0.4423, 0.4285, 0.8011], ["Nd", 0.5799, 0.3129, 0.699], ["O", 0.253, 0.2004, 0.3552], ["Nd", 0.4076, 0.0829, 0.2737], ["Nd", 0.0505, 0.2546, 0.9443], ["Nd", 0.9629, 0.8916, 0.4242], ["In", 0.5884, 0.9732, 0.7568], ["O", 0.9677, 0.0625, 0.5376], ["O", 0.2422, 0.6672, 0.7321], ["Nd", 0.8111, 0.6416, 0.4832], ["Nd", 0.045, 0.7138, 0.7132], ["Nd", 0.4567, 0.5762, 0.2837], ["O", 0.5457, 0.6908, 0.1401], ["O", 0.1046, 0.3224, 0.5711], ["O", 0.7876, 0.805, 0.3661], ["O", 0.2641, 0.3509, 0.9523], ["Nd", 0.2404, 0.3415, 0.726], ["Nd", 0.912, 0.3859, 0.675], ["O", 0.5417, 0.4248, 0.5423], ["O", 0.4833, 0.9487, 0.9006], ["In", 0.8707, 0.0634, 0.1569], ["O", 0.0412, 0.8461, 0.1323], ["O", 0.7331, 0.9175, 0.8565], ["Nd", 0.2736, 0.817, 0.41], ["O", 0.1257, 0.5005, 0.0988], ["O", 0.8914, 0.363, 0.0024], ["In", 0.3541, 0.0244, 0.5932], ["Nd", 0.7067, 0.3756, 0.4276], ["Nd", 0.8113, 0.0884, 0.6538], ["Nd", 0.7409, 0.714, 0.189], ["O", 0.5185, 0.1946, 0.9981], ["Nd", 0.1391, 0.0261, 0.1417], ["O", 0.883, 0.4613, 0.4928], ["O", 0.5274, 0.2592, 0.3348], ["Nd", 0.3534, 0.8104, 0.8119], ["Nd", 0.4561, 0.5912, 0.6263], ["Nd", 0.6308, 0.9915, 0.0274], ["Nd", 0.5516, 0.5961, 0.962], ["O", 0.176, 0.1763, 0.8156], ["O", 0.6266, 0.4094, 0.9928], ["O", 0.0365, 0.6783, 0.9176], ["O", 0.2593, 0.935, 0.9949], ["O", 0.9105, 0.2054, 0.7877], ["O", 0.7362, 0.1509, 0.0934], ["O", 0.0783, 0.3859, 0.3315], ["O", 0.8995, 0.6014, 0.15], ["O", 0.7812, 0.3162, 0.2624], ["O", 0.0702, 0.4298, 0.8135], ["Nd", 0.3832, 0.3155, 0.4604], ["Nd", 0.5843, 0.8476, 0.479], ["O", 0.433, 0.7023, 0.4571], ["O", 0.0072, 0.8901, 0.7845], ["Nd", 0.6113, 0.3009, 0.1621], ["O", 0.7504, 0.2577, 0.5787], ["O", 0.4692, 0.8925, 0.6518], ["O", 0.299, 0.6953, 0.2422], ["O", 0.4298, 0.9735, 0.4383], ["Nd", 0.2041, 0.5529, 0.9255], ["O", 0.9787, 0.0513, 0.2901], ["O", 0.065, 0.2448, 0.1438], ["O", 0.6964, 0.9308, 0.6156], ["O", 0.6732, 0.5669, 0.3301], ["O", 0.9774, 0.0568, 0.0111], ["O", 0.5136, 0.9537, 0.1735], ["O", 0.0915, 0.7088, 0.3949], ["O", 0.7423, 0.396, 0.7797], ["O", 0.2803, 0.9851, 0.7526], ["O", 0.3574, 0.6753, 0.9672], ["O", 0.2722, 0.9332, 0.2546], ["Nd", 0.8866, 0.5488, 0.9308], ["Nd", 0.0674, 0.2013, 0.4117], ["O", 0.3023, 0.4633, 0.5806], ["O", 0.644, 0.1395, 0.7727], ["O", 0.8789, 0.6016, 0.7319], ["Nd", 0.0985, 0.0362, 0.7017], ["O", 0.2966, 0.1505, 0.1144], ["Nd", 0.933, 0.8654, 0.9664], ["Nd", 0.2379, 0.3443, 0.1798], ["Nd", 0.7511, 0.2565, 0.9154], ["In", 0.4426, 0.3544, 0.9659], ["O", 0.4364, 0.4297, 0.1307], ["O", 0.7396, 0.6749, 0.9528], ["O", 0.791, 0.9053, 0.1145], ["O", 0.9207, 0.7809, 0.5733], ["Nd", 0.3764, 0.8197, 0.1115], ["O", 0.5357, 0.6895, 0.7895], ["O", 0.3036, 0.457, 0.3448], ["Nd", 0.9386, 0.4032, 0.1939], ["Nd", 0.7276, 0.744, 0.7509], ["O", 0.1912, 0.9603, 0.5316]]}, "structure_after_r2scan": {"lattice_angstrom": [[11.374, -0.305, -0.134], [-0.305, 11.484, 0.029], [-0.134, 0.029, 11.989]], "sites_fractional": [["O", 0.3827, 0.216, 0.6263], ["O", 0.6415, 0.6861, 0.5961], ["Nd", 0.0965, 0.6666, 0.2066], ["Nd", 0.1268, 0.4903, 0.4592], ["Nd", 0.3478, 0.1041, 0.9199], ["O", 0.4501, 0.4486, 0.787], ["Nd", 0.5826, 0.3189, 0.7002], ["O", 0.2683, 0.2043, 0.3515], ["Nd", 0.4215, 0.0949, 0.2805], ["Nd", 0.0528, 0.2521, 0.9342], ["Nd", 0.9727, 0.8829, 0.4327], ["In", 0.5765, 0.9613, 0.7659], ["O", 0.961, 0.0505, 0.5384], ["O", 0.2314, 0.6547, 0.7459], ["Nd", 0.8014, 0.6345, 0.5066], ["Nd", 0.0325, 0.6884, 0.7284], ["Nd", 0.4542, 0.5889, 0.2805], ["O", 0.5615, 0.7293, 0.1378], ["O", 0.0961, 0.312, 0.5752], ["O", 0.7826, 0.7997, 0.385], ["O", 0.2608, 0.3629, 0.9364], ["Nd", 0.2396, 0.3494, 0.7222], ["Nd", 0.9132, 0.3762, 0.6695], ["O", 0.5514, 0.4363, 0.5436], ["O", 0.4784, 0.9469, 0.9148], ["In", 0.8701, 0.0634, 0.1578], ["O", 0.072, 0.8332, 0.1237], ["O", 0.7334, 0.9524, 0.8695], ["Nd", 0.2813, 0.8261, 0.4077], ["O", 0.1326, 0.4955, 0.1118], ["O", 0.8791, 0.332, 0.9993], ["In", 0.3539, 0.0325, 0.5936], ["Nd", 0.6984, 0.3754, 0.4079], ["Nd", 0.7966, 0.0959, 0.627], ["Nd", 0.7544, 0.6995, 0.2141], ["O", 0.5344, 0.2307, 0.9469], ["Nd", 0.1435, 0.0382, 0.1375], ["O", 0.9169, 0.4795, 0.5019], ["O", 0.5308, 0.2867, 0.3174], ["Nd", 0.3429, 0.8121, 0.8141], ["Nd", 0.4563, 0.599, 0.633], ["Nd", 0.6387, 0.9273, 0.0467], ["Nd", 0.5498, 0.6321, 0.9713], ["O", 0.1789, 0.1747, 0.8124], ["O", 0.6447, 0.4623, 0.0023], ["O", 0.0111, 0.6512, 0.9206], ["O", 0.2442, 0.9513, 0.9916], ["O", 0.9169, 0.1714, 0.7683], ["O", 0.7159, 0.1221, 0.0877], ["O", 0.0721, 0.3574, 0.3318], ["O", 0.9043, 0.5841, 0.1816], ["O", 0.7775, 0.3114, 0.2494], ["O", 0.0624, 0.4256, 0.805], ["Nd", 0.3875, 0.3347, 0.4606], ["Nd", 0.5881, 0.8456, 0.4853], ["O", 0.4366, 0.7054, 0.453], ["O", 0.998, 0.8685, 0.7948], ["Nd", 0.6197, 0.3056, 0.1312], ["O", 0.747, 0.2734, 0.5662], ["O", 0.4526, 0.8831, 0.6488], ["O", 0.3024, 0.7086, 0.2455], ["O", 0.4461, 0.9865, 0.4448], ["Nd", 0.1878, 0.5539, 0.936], ["O", 0.9861, 0.0485, 0.29], ["O", 0.0817, 0.2382, 0.1244], ["O", 0.6967, 0.9207, 0.6324], ["O", 0.6643, 0.5663, 0.3402], ["O", 0.9667, 0.0553, 0.0086], ["O", 0.5041, 0.9687, 0.17], ["O", 0.0973, 0.7138, 0.3992], ["O", 0.7537, 0.3604, 0.7972], ["O", 0.2779, 0.987, 0.7497], ["O", 0.347, 0.687, 0.9747], ["O", 0.2699, 0.9487, 0.2596], ["Nd", 0.8321, 0.5121, 0.9175], ["Nd", 0.0852, 0.1787, 0.4231], ["O", 0.2957, 0.4714, 0.5727], ["O", 0.6283, 0.1334, 0.7411], ["O", 0.8484, 0.5839, 0.7265], ["Nd", 0.0839, 0.0278, 0.709], ["O", 0.323, 0.164, 0.1107], ["Nd", 0.9399, 0.8405, 0.9784], ["Nd", 0.2524, 0.3436, 0.1834], ["Nd", 0.7581, 0.1801, 0.8994], ["In", 0.4448, 0.3825, 0.952], ["O", 0.4394, 0.4463, 0.1183], ["O", 0.7514, 0.7035, 0.951], ["O", 0.8121, 0.8844, 0.1372], ["O", 0.9245, 0.7735, 0.5847], ["Nd", 0.356, 0.8399, 0.1107], ["O", 0.5378, 0.7223, 0.7994], ["O", 0.3042, 0.4664, 0.3395], ["Nd", 0.9501, 0.386, 0.1797], ["Nd", 0.7422, 0.7625, 0.7539], ["O", 0.1837, 0.9767, 0.5207]]}, "run_times": ["r²SCAN and HSE06 on the channel's crystal in our DFT code (8 atoms): 44 s on 16 vCPUs (Intel Xeon).", "melt, quench and vibrations of the glass with PET-MAD, 6 runs (95 atoms): 1,326 to 1,377 s each on 4 vCPUs (AMD EPYC).", "r²SCAN relaxation of the glass in our DFT code, 6 runs (95 atoms): 189 to 937 s each on 16 vCPUs (AMD EPYC).", "levels of the glass in our DFT code, once with HSE06 and twice with dielectric-dependent PBE0, 6 runs (95 atoms): 258 to 744 s each on 16 vCPUs (AMD EPYC, Intel Xeon).", "melt and quench of the insulator on the channel with PET-MAD, 10 runs (224 atoms): 914 to 1,237 s each on 16 vCPUs (AMD EPYC, Intel Xeon).", "r²SCAN relaxation of the stack in our DFT code, 10 runs (224 atoms): 381 to 754 s each on 16 vCPUs (AMD EPYC, Intel Xeon)."]}